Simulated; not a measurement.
{"formula": "Cs4Sb2O5", "space_group": "Cm", "property": "band gap", "method": {"name": "HSE06, without phonons or spin–orbit coupling, but for the values that name the coupling", "program": "dft", "known_error": "In our tests on 31 oxides and halides of Zn, Cd, Ga, In, Ge, Sn or Sb, HSE06's gap was nearly always narrower than the measured one, by 0.55 eV on average."}, "notes": ["The change that spin–orbit coupling makes to the gap is from HSE06 made self-consistent with it.", "The remaining notes are on the crystal's structure and ground state.", "A real form can lie above another if it is made at high pressure or temperature. DFT can also misrank two forms, as r²SCAN puts rutile above anatase, and hcp Co above bcc."], "caution": "The crystal's structure or ground state is in some doubt; see the notes after the results.", "values": {"band_gap_eV": 3.8, "gap_type": "direct", "valence_top_at": "Γ", "conduction_bottom_at": "Γ", "least_direct_gap_eV": 3.8, "band_gap_with_spin_orbit_eV": 3.79, "least_direct_gap_with_spin_orbit_eV": 3.79}, "structure": {"cell": {"a": 10.508, "b": 6.895, "c": 8.115, "beta": 99.52}, "sites": [["Cs", "2a", 0, 0, 0], ["Cs", "2a", 0.0089, 0, 0.5127], ["Cs", "2a", 0.3316, 0, 0.3497], ["Cs", "2a", 0.6623, 0, 0.6506], ["Sb", "2a", 0.3585, 0, 0.8399], ["Sb", "2a", 0.6562, 0, 0.1825], ["O", "2a", 0.5419, 0, 0.9602], ["O", "4b", 0.0861, 0.2854, 0.287], ["O", "4b", 0.378, 0.2131, 0.6957]], "relaxed_in": "r²SCAN+rVV10", "starting_structure": "a calculated one from the Materials Project"}, "ground_state": {"method": "r²SCAN+rVV10", "program": "dft", "energy_above_hull_meV_per_atom": 11, "band_gap_eV": 3.07, "band_gap_with_spin_orbit_eV": 3.07, "magnetic_order": "none"}, "notes_on_the_results": {"notes": ["The remaining notes are on the crystal's structure and ground state.", "The crystal lies 11 meV per atom above another structure of this formula, one built by analogy with a form of Rb₄Sb₂O₅, in space group Pnma."]}, "run_times": {"this_property": ["HSE06 single point with band energies (11 atoms, 18 k-points, bands at 7 k-points): 33 s on 16 vCPUs (AMD EPYC).", "HSE06 single point (11 atoms, 16 k-points): 13 s on 16 vCPUs (AMD EPYC).", "HSE06+SOC single point (11 atoms, 16 k-points): 62 s on 16 vCPUs (AMD EPYC).", "Together these used 29 vCPU-minutes."]}}